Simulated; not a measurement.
{"formula": "RbAg2NbCl8", "space_group": "P-1", "property": "refractive index and optical absorption", "method": {"name": "r²SCAN+rVV10 by independent particles, moved to HSE06's gap, without excitons, local fields, phonons or spin–orbit coupling", "program": "dft", "known_error": "In our tests on 54 crystals with direct gaps over 1.2 eV, it missed the refractive index measured below the gap by 3% on average, while Abbe numbers were about a quarter too high, and absorption near the edge was often only half the measured."}, "notes": ["The onsets share the error of HSE06's gap. In our tests on nine compounds of Cu with an early transition metal, HSE06 was usually too wide, by 0.3 eV on average, and in two such oxides of Ag it was within 0.25.", "Coordinates of k are in the reciprocal axes of the conventional cell.", "The remaining notes are on the crystal's structure and ground state.", "r²SCAN+rVV10 puts Cu's and Ag's filled d levels too high, so such a compound's gap is typically 1 to 2 eV too narrow, and can close."], "caution": "Some of these results are doubtful; see the notes after them.", "values": {"refractive_index_at_long_wavelengths": 2.23, "electronic_permittivity": 4.96, "refractive_index_at_589_nm": 2.06, "refractive_index_at_589_nm_by_polarisation": {"at 41° from a": 1.77, "at 35° from b": 2.12, "nearly perpendicular to the ab plane": 2.26}, "birefringence_at_long_wavelengths": 0.362, "birefringence_at_589_nm": 0.489, "abbe_number": null, "onset_of_direct_absorption_at_1_per_μm_eV": 1.04, "onset_above_band_gap_eV": 0.01, "onset_of_direct_absorption_at_10_per_μm_eV": 1.54, "direct_absorption_at_589_nm_per_μm": 9.5, "efficiency_of_an_ideal_solar_cell_0.5_μm_thick_by_direct_absorption_percent": 31.3}, "structure": {"cell": {"a": 6.192, "b": 6.732, "c": 8.345, "alpha": 72.11, "beta": 82.76, "gamma": 84.07}, "sites": [["Rb", "1a", 0, 0, 0], ["Ag", "2i", 0.489, 0.4939, 0.8048], ["Nb", "1g", 0, 0.5, 0.5], ["Cl", "2i", 0.0448, 0.5149, 0.7775], ["Cl", "2i", 0.1637, 0.8197, 0.3833], ["Cl", "2i", 0.3426, 0.3079, 0.4932], ["Cl", "2i", 0.5053, 0.7999, 0.9263]], "relaxed_in": "r²SCAN+rVV10", "starting_structure": "a calculated one from the Alexandria database"}, "ground_state": {"method": "r²SCAN+rVV10", "program": "dft", "energy_above_hull_meV_per_atom": 90, "magnetic_order": "none"}, "notes_on_the_results": {"notes": ["Every transition is moved up by 0.64 eV, which makes the least direct gap 1.04 eV, as in HSE06. That is also its band gap.", "The transition across r²SCAN+rVV10's least direct gap, at the zone-boundary point k = (0.5, 0, 0.5), is weak: its Kane energy 2|p|²/m is 0.18 eV, as a mean over polarisations. No transition at that point up to 3.0 eV higher has a mean Kane energy of 1 eV.", "Some polarisation reaches 1 per μm at 1.04 eV, and at 1.36 eV all of them do, a spread of 0.32 eV. The first polarisation lies at 47° from b and the last at 55° from c, 72° apart.", "Up to 8 eV, the mean ε₂, smoothed by 0.1 eV, has peaks of 2.8 at 1.5 eV, 2.3 at 2.3 eV and 3.1 at 4.2 eV.", "Light of 589 nm lies above the direct gap, so the index there is the real part of a complex one, which we haven't tested and which can change fast with the wavelength. The mean index doesn't rise from 656 nm to 486, where it is 2.29 and 1.80, so it has no Abbe number.", "Sunlight (AM1.5G) offers 46.2 mA/cm² above the band gap of 1.04 eV, of which a film 500 nm thick on a mirror, with no reflection at its front, absorbs 45.6. With only the radiative loss of a perfect absorber with that gap, a film's efficiency would be 31.3%. That is as uncertain as the absorption near the edge.", "The shift exceeds the gap that it corrects, so the strength of the absorption near the edge is uncertain.", "The remaining notes are on the crystal's structure and ground state.", "The crystal's relaxation moved far from the starting structure."]}, "run_times": {"this_property": ["HSE06 single point with band energies (12 atoms, 48 k-points, bands at 4 k-points): 25 s on 32 vCPUs (Intel Xeon).", "r²SCAN+rVV10 single point with independent-particle optics (12 atoms, 112 k-points, 122 bands, k·p interpolation between the k-points): 48 s on 16 vCPUs (Intel Xeon).", "r²SCAN+rVV10 single point with independent-particle optics (12 atoms, 112 k-points, 1 k-point for the optics, 21 empty bands): 33 s on 16 vCPUs (Intel Xeon).", "Together these used 35 vCPU-minutes."]}}